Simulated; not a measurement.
{"formula": "C20H11ClN2O3", "space_group": "P-1", "property": "band gap", "method": {"name": "HSE06, without phonons or spin–orbit coupling, but for the values that name the coupling", "program": "dft", "known_error": ""}, "notes": ["Coordinates of k are in the reciprocal axes of the conventional cell."], "values": {"band_gap_eV": 1.66, "gap_type": "indirect", "valence_top_at": "zone-boundary point k = (0.5, 0, −0.5)", "conduction_bottom_at": "zone-boundary point k = (0, 0.5, −0.5)", "least_direct_gap_eV": 1.73, "least_direct_gap_at": "zone-boundary point k = (−0.5, 0.5, 0.5)", "band_gap_with_spin_orbit_eV": 1.66}, "structure": {"cell": {"a": 8.155, "b": 9.118, "c": 10.852, "alpha": 92.99, "beta": 95.35, "gamma": 112.23}, "sites": [["C", "2i", 0.0128, 0.2439, 0.1587], ["C", "2i", 0.01, 0.7355, 0.1893], ["C", "2i", 0.052, 0.2362, 0.0287], ["C", "2i", 0.0472, 0.7242, 0.067], ["C", "2i", 0.1271, 0.2171, 0.785], ["C", "2i", 0.1305, 0.7028, 0.8147], ["C", "2i", 0.1393, 0.8679, 0.5192], ["C", "2i", 0.164, 0.6906, 0.6821], ["C", "2i", 0.1899, 0.1903, 0.0022], ["C", "2i", 0.187, 0.6667, 0.0387], ["C", "2i", 0.1966, 0.007, 0.4607], ["C", "2i", 0.2285, 0.1821, 0.8808], ["C", "2i", 0.221, 0.6604, 0.9071], ["C", "2i", 0.2351, 0.8493, 0.6265], ["C", "2i", 0.2826, 0.598, 0.6708], ["C", "2i", 0.2974, 0.5443, 0.5514], ["C", "2i", 0.352, 0.1334, 0.5106], ["C", "2i", 0.3828, 0.576, 0.7718], ["C", "2i", 0.393, 0.9771, 0.6723], ["C", "2i", 0.4515, 0.1189, 0.6168], ["H", "2i", 0.0144, 0.7704, 0.4842], ["H", "2i", 0.033, 0.6241, 0.6288], ["H", "2i", 0.0891, 0.7062, 0.2625], ["H", "2i", 0.1206, 0.02, 0.3779], ["H", "2i", 0.1581, 0.2089, 0.6905], ["H", "2i", 0.2654, 0.1625, 0.0784], ["H", "2i", 0.3381, 0.1489, 0.8605], ["H", "2i", 0.3948, 0.2435, 0.4669], ["H", "2i", 0.4387, 0.5111, 0.1511], ["H", "2i", 0.4264, 0.784, 0.3435], ["H", "2i", 0.4325, 0.4874, 0.3083], ["O", "2i", 0.0961, 0.2072, 0.2428], ["O", "2i", 0.2701, 0.6224, 0.1181], ["O", "2i", 0.3536, 0.6083, 0.8905], ["N", "2i", 0.303, 0.5016, 0.4495], ["N", "2i", 0.4889, 0.4794, 0.2295], ["Cl", "2i", 0.4729, 0.0358, 0.1967]], "relaxed_in": "r²SCAN+rVV10", "starting_structure": "a measured one from the Crystallography Open Database"}, "ground_state": {"method": "r²SCAN+rVV10", "program": "dft", "energy_above_hull_meV_per_atom": 311, "band_gap_eV": 0.89, "magnetic_order": "none"}, "notes_on_the_results": {"notes": ["Spin–orbit coupling doesn't change the gap in r²SCAN on this structure, and so is taken not to change HSE06's.", "The remaining notes are on the crystal's structure and ground state.", "Its volume ends 7% smaller than in the measured structure from which it began. The calculation leaves out thermal and zero-point expansion."]}, "run_times": {"this_property": ["HSE06 single point with band energies (74 atoms, 12 k-points, bands at 7 k-points): 32 s on 32 vCPUs (AMD EPYC).", "r²SCAN single point, 2 runs (74 atoms): 13 s (18 k-points) and 38 s (60 k-points) on 16 vCPUs (Intel Xeon).", "r²SCAN single point with band energies, 2 runs (74 atoms, 40 k-points): 58 s (bands at 52 k-points) and 1.8 min (bands at 118 k-points) on 16 vCPUs (Intel Xeon).", "r²SCAN+SOC single point with band energies (74 atoms, 24 k-points, with a search for the band edges over many further k-points): 1.8 min on 16 vCPUs (Intel Xeon).", "Together these used 1.7 vCPU-hours.", "Of these, the runs added for a study of the band edges with spin–orbit coupling (methods run: r²SCAN, r²SCAN+SOC) used 86 vCPU-minutes.", "A calculation may also rest on runs that weren't added for it."]}}